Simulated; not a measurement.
{"property": "hyperfine couplings of a paramagnetic defect, as ESR and ENDOR would see them", "host": "β-Ga₂O₃", "formula": "Ga2O3", "defect": "Al on a site of Ga next to Mg on a site of Ga", "symbol": "Al_Ga–Mg_Ga", "charge": 0, "spin_S": "1/2", "lies_on": "site 2 of Ga's 2 kinds (6 O at a mean 2.00 Å in the crystal) and site 2 of Ga's 2 kinds (6 O at a mean 2.00 Å in the crystal)", "method": "Every coupling is calculated by DFT, and not measured, in the plane-wave PAW program VASP 6.6.1 (a patched build), with the tensors as in Szász, Hornos, Marsman and Gali (Phys. Rev. B 88, 075202). Each is under its method's name: the screened hybrid HSE06; DD-PBE0, an unscreened hybrid with a share of 1/ε∞ = 0.265 of exact exchange (with ε∞ from r²SCAN in our DFT code); the meta-GGA r²SCAN; or the GGA PBEsol. With less exact exchange a trapped carrier tends to spread further. The cell has 170 sites, on r²SCAN's lattice from our DFT code, with the Γ point alone, a cutoff of 405 eV and the PAW files Al_GW, Ga_d_GW, Mg_pv and O. The starting structure and the spin came from an earlier search over sites, shapes and spins, in r²SCAN and HSE06 in our DFT code. HSE06 relaxed it at that spin, aiming at forces under 0.05 eV/Å. Each method was then made self-consistent at that one structure and spin, from HSE06's orbitals. The contact term includes VASP's perturbative term for the core's polarisation at O, which VASP finds with a GGA's potential in every method. It leaves out the frozen core's polarisation at Al, Ga and Mg. The calculation is scalar-relativistic, with no spin–orbit coupling, and so has no g shift and no orbital term. It has no vibrations either. Nuclear spins, moments and abundances are from EasySpin's table, after Stone (IAEA INDC(NDS)-0658 and 0650).", "lab_check": "For nuclei other than transition-metal guests' own, the method passed its check against 73 measured couplings of 45 centres: HSE06's median error in a coupling's size was 7%, with 65 within 30%. DD-PBE0's was 7%, r²SCAN's 10% and PBEsol's 19%. HSE06's median error in 16 measured quadrupole couplings' sizes was 8%, and 58 of 71 centres had the point group of their source's model. Signs weren't checked, and many of the measured values were read from abstracts or from others' tables. Another 8 measured centres have no finished calculation.", "known_error": "In tests in HSE06 on a few centres, the largest coupling of the atom with the most spin changed by up to 7% in a cell twice as large (5 centres, in SiC, AlN, Si₃N₄ and HfO₂), by up to 3% with a higher cutoff and finer grids (9 centres), and by under 1% when relaxed further (10). In the first two of those tests, weaker couplings changed by up to 11% and 6%. All of those were at the Γ point. For five more centres in smaller cells of InGaZnO₄, In₂O₃ and ZnO, three of them at a mean-value point, the higher cutoff and finer grids changed none by over 4%. In narrower gaps the spin reaches further, and the errors are larger: for Se⁺ in Si, in PBEsol, 512 sites on a mesh changed the nearest Si's coupling by about 20%, and a weaker one by over a factor of two. Each PAW file was tested on a few small radicals or free ions, against all-electron X2C in PySCF in the same functional, with the coupling's operator by our own code. Each isotope below has VASP's error in a for the worst test with s-like spin, and for the worst with pure p or d spin, whose a comes from polarisation alone, where there was such a test. Those errors are percentages of the all-electron HSE06 value, and a positive one lies on the side away from zero. With p or d spin, much of r²SCAN's and PBEsol's difference from HSE06 in a is this error in the core's treatment, so b and the atoms' spins compare the functionals more fairly. The field gradients weren't tested in that way. Quadrupole couplings of B, Zn, Ga, Ge and In may be somewhat off. Searching 61 defects again, with three times the random moves, found a lower state at 7 of their 183 stable charges (4%).", "definitions": "Couplings are for H = S·A·I, with the state's whole spin S, and include the sign of the isotope's magnetic moment. The isotropic part a is the contact term. The axial part b is half of the dipolar principal value of largest size, so an axial tensor has a + 2b along its axis and a − b across it. At g = 2, 28.0 MHz splits a line by 1 mT. Vzz is the electric field gradient's principal value of largest size, and η is |Vxx − Vyy|/|Vzz|. In the methods other than HSE06, b and Vzz are from the principal values whose axes lie nearest to HSE06's. An atom's spin is the net spin, in electrons, of all the space that is nearer to it than to any other atom, so a vacancy's is shared among its neighbours. The parts by angular momentum are those within its PAW sphere, which misses much of a diffuse orbital and can take in some of a neighbour's. Places are in Å from the defect's middle. They and the axes are in the Cartesian frame of the primitive cell below. A small v is a vacancy.", "notes": ["The quadrupole coupling of Al may be somewhat too small, through its PAW file."], "structure_in_HSE06": {"in_words": "One Mg lies on a 6-fold site of Ga, with 6 O at 1.97 to 2.17 Å. One Al lies on a 6-fold site of Ga, with 6 O at 1.88 to 2.00 Å. Those two atoms are 3.18 Å apart.", "atoms_as_element_x_y_z_spin": ["Mg 0.00 1.59 -0.03 0.00", "Al 0.00 -1.59 0.03 -0.01", "O -1.82 -1.49 -0.43 0.05", "O 0.31 -2.98 -1.21 0.00", "O -0.16 -3.00 1.31 0.00", "O 1.85 -1.50 0.52 0.02", "O -0.15 -0.12 1.29 0.01", "O -1.92 1.52 -0.48 0.03", "O 0.28 -0.14 -1.31 0.86", "O 0.41 3.11 -1.28 0.00", "O 1.95 1.51 0.61 0.01", "O -0.14 3.13 1.35 0.00"]}, "spin_on_all_atoms_by_element": {"HSE06": {"Al": -0.01, "Ga": -0.01, "Mg": 0.0, "O": 1.02}, "DD-PBE0": {"Al": -0.01, "Ga": -0.01, "Mg": 0.0, "O": 1.02}, "r²SCAN": {"Al": -0.01, "Ga": -0.01, "Mg": 0.0, "O": 1.03}, "PBEsol": {"Al": -0.01, "Ga": -0.01, "Mg": 0.0, "O": 1.02}}, "isotopes": {"²⁷Al": {"I": "5/2", "γ/2π_MHz/T": 11.103, "Q_barn": 0.1466, "natural_abundance_percent": 100.0, "tests_on_radicals": {"with s-like spin": {"all_electron_a_in_HSE06_MHz": 640, "VASP's_error_percent": {"HSE06": -1, "r²SCAN": -5, "PBEsol": 0}}, "with pure p spin": {"all_electron_a_in_HSE06_MHz": -118, "VASP's_error_percent": {"HSE06": 4, "r²SCAN": 11, "PBEsol": -4}}, "VASP's_error_in_b_in_HSE06_percent": 0}}, "²⁵Mg": {"I": "5/2", "γ/2π_MHz/T": -2.608, "Q_barn": 0.199, "natural_abundance_percent": 10.0, "tests_on_radicals": {"with s-like spin": {"all_electron_a_in_HSE06_MHz": -177, "VASP's_error_percent": {"HSE06": 0, "r²SCAN": -6, "PBEsol": 0}}, "VASP's_error_in_b_in_HSE06_percent": 1}}, "¹⁷O": {"I": "5/2", "γ/2π_MHz/T": -5.774, "Q_barn": -0.0256, "natural_abundance_percent": 0.038, "tests_on_radicals": {"with s-like spin": {"all_electron_a_in_HSE06_MHz": -275, "VASP's_error_percent": {"HSE06": 3, "r²SCAN": 15, "PBEsol": 6}}, "with pure p spin": {"all_electron_a_in_HSE06_MHz": -58.8, "VASP's_error_percent": {"HSE06": 5, "r²SCAN": 69, "PBEsol": 19}}, "VASP's_error_in_b_in_HSE06_percent": 2}}, "⁶⁹Ga": {"I": "3/2", "γ/2π_MHz/T": 10.248, "Q_barn": 0.171, "natural_abundance_percent": 60.108, "tests_on_radicals": {"with s-like spin": {"all_electron_a_in_HSE06_MHz": 1783, "VASP's_error_percent": {"HSE06": -1, "r²SCAN": -3, "PBEsol": 0}}, "with pure p spin": {"all_electron_a_in_HSE06_MHz": -310, "VASP's_error_percent": {"HSE06": 22, "r²SCAN": 31, "PBEsol": 5}}, "VASP's_error_in_b_in_HSE06_percent": -2}}}, "about_the_shells": "No symmetry was imposed on the runs. The approximate point group has those of the crystal's operations that keep the nearby atoms within 0.07 Å (0.2 Å in a flexible network, if its bonds match), and the main spins and their couplings within 15%, in HSE06 or on a mesh if one was run. Spins and tensors are averaged over it, since the supercell and its k-point often have less symmetry than the defect. Where they split like nuclei by more than that, the group found is too low. A shell is the nuclei of one element that lie about as far from the defect's middle and whose principal values match within about 5% of the largest, by symmetry or by chance. Its values are their mean, and its place, neighbours and axis are those of one of them. Only the defect's own atoms, those with the most spin and the most strongly coupled are given, and none that lies nearly as close to the defect's image in the next cell. The values are for one frozen structure, whose spin can be gathered on fewer atoms than ESR finds. A real centre that hops or tunnels between like distortions shows their average, and one on another of the host's sites may differ.", "approximate_point_group": "C1", "shells": [{"nucleus": "²⁷Al", "count": 1, "role": "the defect's own", "place_Å": "0.00 -1.59 0.03", "from_the_nearest_atom_with_the_most_spin_Å": 2.0, "neighbours": "6 O at 1.88 to 2.00 Å", "spin_on_each_atom": {"HSE06": -0.007, "DD-PBE0": -0.007, "r²SCAN": -0.007, "PBEsol": -0.005}, "spin_in_its_sphere_in_HSE06": {"s": -0.002, "p": -0.004, "d": -0.002}, "isotropic_a_MHz": {"HSE06": -15.9, "DD-PBE0": -15.8, "r²SCAN": -15.3, "PBEsol": -13.0}, "axial_b_MHz": {"HSE06": 1.05, "DD-PBE0": 1.08, "r²SCAN": 0.73, "PBEsol": 0.52}, "principal_values_in_HSE06_MHz": [-17.0, -16.9, -13.8], "axis_of_b_in_HSE06": "0.20 0.75 -0.63", "quadrupole_coupling_eQVzz/h_MHz": {"HSE06": 4.71, "DD-PBE0": 4.78, "r²SCAN": 3.8, "PBEsol": 3.11}, "η_in_HSE06": 0.17}, {"nucleus": "²⁵Mg", "count": 1, "role": "the defect's own", "place_Å": "0.00 1.59 -0.03", "from_the_nearest_atom_with_the_most_spin_Å": 2.17, "neighbours": "6 O at 1.97 to 2.17 Å", "spin_on_each_atom": {"HSE06": -0.004, "DD-PBE0": -0.004, "r²SCAN": -0.004, "PBEsol": -0.004}, "spin_in_its_sphere_in_HSE06": {"s": -0.001, "p": -0.001}, "isotropic_a_MHz": {"HSE06": 1.8, "DD-PBE0": 1.77, "r²SCAN": 1.83, "PBEsol": 1.76}, "axial_b_MHz": {"HSE06": -0.26, "DD-PBE0": -0.27, "r²SCAN": -0.17, "PBEsol": -0.12}, "principal_values_in_HSE06_MHz": [2.07, 2.06, 1.28], "axis_of_b_in_HSE06": "-0.13 0.82 0.57", "quadrupole_coupling_eQVzz/h_MHz": {"HSE06": 8.1, "DD-PBE0": 8.12, "r²SCAN": 7.19, "PBEsol": 5.96}, "η_in_HSE06": 0.74}, {"nucleus": "¹⁷O", "count": 1, "role": "the one with the most spin in HSE06", "place_Å": "0.28 -0.14 -1.31", "neighbours": "1 Ga at 1.93 Å, 1 Al at 2.00 Å and 1 Mg at 2.17 Å", "spin_on_each_atom": {"HSE06": 0.857, "DD-PBE0": 0.869, "r²SCAN": 0.702, "PBEsol": 0.513}, "spin_in_its_sphere_in_HSE06": {"s": 0.013, "p": 0.683}, "isotropic_a_MHz": {"HSE06": -52.6, "DD-PBE0": -53.9, "r²SCAN": -87.2, "PBEsol": -21.7}, "core's_part_of_a_in_HSE06_MHz": 108, "axial_b_MHz": {"HSE06": -127, "DD-PBE0": -129, "r²SCAN": -106, "PBEsol": -75.1}, "principal_values_in_HSE06_MHz": [-307, 76.0, 73.7], "axis_of_b_in_HSE06": "1.00 -0.04 -0.06", "quadrupole_coupling_eQVzz/h_MHz": {"HSE06": -13.9, "DD-PBE0": -14.1, "r²SCAN": -10.6, "PBEsol": -6.3}, "η_in_HSE06": 0.43}, {"nucleus": "⁶⁹Ga", "count": 1, "place_Å": "-0.15 0.00 -3.19", "from_the_nearest_atom_with_the_most_spin_Å": 1.93, "neighbours": "4 O at 1.81 to 1.93 Å", "spin_on_each_atom": {"HSE06": -0.006, "DD-PBE0": -0.006, "r²SCAN": -0.006, "PBEsol": -0.003}, "spin_in_its_sphere_in_HSE06": {"s": -0.004, "p": -0.009, "d": 0.005}, "isotropic_a_MHz": {"HSE06": -72.9, "DD-PBE0": -72.5, "r²SCAN": -71.8, "PBEsol": -54.6}, "axial_b_MHz": {"HSE06": 2.1, "DD-PBE0": 2.13, "r²SCAN": 1.87, "PBEsol": 1.81}, "principal_values_in_HSE06_MHz": [-76.7, -73.3, -68.7], "quadrupole_coupling_eQVzz/h_MHz": {"HSE06": 35.2, "DD-PBE0": 35.6, "r²SCAN": 30.3, "PBEsol": 26.2}, "η_in_HSE06": 0.3}, {"nucleus": "¹⁷O", "count": 1, "place_Å": "-1.82 -1.49 -0.43", "from_the_nearest_atom_with_the_most_spin_Å": 2.65, "neighbours": "2 Ga at 1.86 Å and 1 Al at 1.88 Å", "spin_on_each_atom": {"HSE06": 0.048, "DD-PBE0": 0.045, "r²SCAN": 0.07, "PBEsol": 0.082}, "spin_in_its_sphere_in_HSE06": {"s": 0.002, "p": 0.043}, "isotropic_a_MHz": {"HSE06": -9.08, "DD-PBE0": -9.3, "r²SCAN": -12.1, "PBEsol": -6.93}, "core's_part_of_a_in_HSE06_MHz": 7.14, "axial_b_MHz": {"HSE06": -8.8, "DD-PBE0": -8.33, "r²SCAN": -12.2, "PBEsol": -13.1}, "principal_values_in_HSE06_MHz": [-26.7, -0.4, -0.17], "axis_of_b_in_HSE06": "-0.63 -0.43 0.64", "quadrupole_coupling_eQVzz/h_MHz": {"HSE06": 5.88, "DD-PBE0": 5.91, "r²SCAN": 5.28, "PBEsol": 4.98}, "η_in_HSE06": 0.12}, {"nucleus": "¹⁷O", "count": 1, "place_Å": "-1.92 1.52 -0.48", "from_the_nearest_atom_with_the_most_spin_Å": 2.88, "neighbours": "2 Ga at 1.81 to 1.82 Å and 1 Mg at 1.97 Å", "spin_on_each_atom": {"HSE06": 0.026, "DD-PBE0": 0.024, "r²SCAN": 0.056, "PBEsol": 0.084}, "spin_in_its_sphere_in_HSE06": {"s": 0.001, "p": 0.023}, "isotropic_a_MHz": {"HSE06": -4.42, "DD-PBE0": -4.44, "r²SCAN": -8.37, "PBEsol": -5.5}, "core's_part_of_a_in_HSE06_MHz": 3.82, "axial_b_MHz": {"HSE06": -4.84, "DD-PBE0": -4.49, "r²SCAN": -9.48, "PBEsol": -13.0}, "principal_values_in_HSE06_MHz": [-14.1, 0.49, 0.34], "axis_of_b_in_HSE06": "0.69 -0.41 -0.60", "quadrupole_coupling_eQVzz/h_MHz": {"HSE06": 5.48, "DD-PBE0": 5.49, "r²SCAN": 4.8, "PBEsol": 4.28}, "η_in_HSE06": 0.61}, {"nucleus": "¹⁷O", "count": 1, "place_Å": "2.76 -1.49 -2.49", "from_the_nearest_atom_with_the_most_spin_Å": 3.05, "neighbours": "3 Ga at 1.84 to 1.96 Å", "spin_on_each_atom": {"HSE06": 0.02, "DD-PBE0": 0.018, "r²SCAN": 0.036, "PBEsol": 0.044}, "spin_in_its_sphere_in_HSE06": {"s": 0.001, "p": 0.018}, "isotropic_a_MHz": {"HSE06": -3.54, "DD-PBE0": -3.5, "r²SCAN": -6.06, "PBEsol": -3.69}, "core's_part_of_a_in_HSE06_MHz": 3.0, "axial_b_MHz": {"HSE06": -3.83, "DD-PBE0": -3.58, "r²SCAN": -6.28, "PBEsol": -7.07}, "principal_values_in_HSE06_MHz": [-11.2, 0.35, 0.24], "axis_of_b_in_HSE06": "0.89 -0.35 -0.28", "quadrupole_coupling_eQVzz/h_MHz": {"HSE06": 4.71, "DD-PBE0": 4.73, "r²SCAN": 4.28, "PBEsol": 4.24}, "η_in_HSE06": 0.43}, {"nucleus": "⁶⁹Ga", "count": 1, "place_Å": "-2.89 0.01 -0.72", "from_the_nearest_atom_with_the_most_spin_Å": 3.23, "neighbours": "4 O at 1.81 to 1.86 Å", "spin_on_each_atom": {"HSE06": -0.002, "DD-PBE0": -0.002, "r²SCAN": -0.003, "PBEsol": -0.002}, "spin_in_its_sphere_in_HSE06": {"p": -0.001}, "isotropic_a_MHz": {"HSE06": -6.67, "DD-PBE0": -6.09, "r²SCAN": -16.1, "PBEsol": -20.2}, "axial_b_MHz": {"HSE06": 0.54, "DD-PBE0": 0.54, "r²SCAN": 0.67, "PBEsol": 0.71}, "principal_values_in_HSE06_MHz": [-7.45, -6.99, -5.59], "axis_of_b_in_HSE06": "0.99 0.02 -0.12", "quadrupole_coupling_eQVzz/h_MHz": {"HSE06": 17.3, "DD-PBE0": 17.3, "r²SCAN": 16.9, "PBEsol": 16.8}, "η_in_HSE06": 0.25}], "agreement_between_methods": {"about": "Each is against HSE06. The overlap is 1 − Σ|s − s′|/Σ(|s| + |s′|) over all atoms, and is 1 where their spins are the same. The counts and the mean are over the shells above that have a principal value of 5 MHz or more in HSE06, and the mean is of the changes' sizes, in the principal value whose axis lies nearest to that of HSE06's largest. DD-PBE0 has nearly HSE06's share of exact exchange in this host, so their agreement is little test.", "DD-PBE0": {"overlap_of_the_atoms'_spins": 0.99, "shells_with_the_same_sign_of_a": "7 of 7", "same_strongest_shell": true, "mean_change_in_the_largest_principal_value_percent": 3}, "r²SCAN": {"overlap_of_the_atoms'_spins": 0.85, "shells_with_the_same_sign_of_a": "7 of 7", "same_strongest_shell": true, "mean_change_in_the_largest_principal_value_percent": 48}, "PBEsol": {"overlap_of_the_atoms'_spins": 0.66, "shells_with_the_same_sign_of_a": "7 of 7", "same_strongest_shell": true, "mean_change_in_the_largest_principal_value_percent": 70}}, "host_crystal": {"space_group": "C2/m", "primitive_cell_Å": ["0.0000 3.0398 0.0000", "-1.3888 0.0000 5.6410", "6.1283 -1.5199 0.0022"], "supercell_matrix": [[-2, -2, -1], [-4, 1, 0], [1, -1, -2]], "nearest_image_Å": 12.6}, "run_times": ["a rough start in PBEsol or PBEsol+U, an HSE06 relaxation, and the couplings in HSE06 and then in the three other methods, in VASP (170 atoms): 5,989 s on 32 vCPUs (AMD EPYC)."]}